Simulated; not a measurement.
{"formula": "ZrIrAl", "space_group": "Amm2", "property": "relaxed structure and formation energy", "method": {"name": "r²SCAN", "program": "dft", "known_error": "On alloys and other crystals with few anions or none in our tests, it missed measured formation enthalpies by 0.05 eV per atom and volumes by 1.5% on average. Its competing phases and elements may have used any of our builds. Put on one zero, their energies agreed within 0.13 meV per atom in nine of ten, but about one magnetic run in fifty ended in another state."}, "notes": ["A learned potential took the relaxation's first steps, and DFT finished it. No distortion of lower symmetry was looked for, except any that an order of spins or orbitals brings, so the crystal may be unstable against one.", "The values with spin–orbit coupling rest on a further run, with no atom moved. All the others leave it out.", "The hull is built from a list of measured and predicted phases of these elements, in the same method. Most of those were relaxed by a learned potential and then loosely by DFT, which in a few left the potential's cell as it was.", "In our tests the cohesive energies of 22 transition metals missed by 0.4 eV per atom on average, and a compound carries its elements' errors in proportion.", "The states at the Fermi level are averaged over about 0.1 eV.", "A label such as Zr1 counts that element's sites, in the structure's order.", "The formation energy is relative to ω-Zr (lower in r²SCAN than its usual form), fcc Ir and fcc Al.", "The relaxed crystal is itself among the listed phases, one from the Materials Project."], "values": {"formation_energy_eV_per_atom": -0.898, "energy_above_hull_meV_per_atom": 125, "cohesive_energy_eV_per_atom": 6.37, "band_gap_eV": 0.0, "states_at_fermi_level_per_eV_per_atom": 0.62, "unenhanced_sommerfeld_coefficient_mJ_per_K2_per_mol_of_atoms": 1.46, "density_g_per_cm3": 10.17, "volume_Å3_per_atom": 16.89, "magnetic_order": "none", "formation_energy_with_spin_orbit_eV_per_atom": -0.9, "band_gap_with_spin_orbit_eV": 0.0, "states_at_fermi_level_with_spin_orbit_per_eV_per_atom": 0.66, "dimensions_of_bonding": 3, "is_polar": true, "nearest_neighbours_Å": {"Ir–Al": 2.53, "Zr–Ir": 2.83, "Zr–Zr": 2.91}, "neighbours": {"Zr1": "4 Zr (1 at 2.91, 2 at 3.21 and 1 at 3.23 Å), 7 Ir at 3.01 to 3.06 Å and 5 Al (1 at 3.02, 2 at 3.05 and 2 at 3.19 Å)", "Zr2": "5 Ir (2 at 2.83, 1 at 2.85 and 2 at 3.19 Å), 7 Al (2 at 3.08, 1 at 3.16 and 4 at 3.17 Å) and 4 Zr (2 at 3.21, 1 at 3.23 and 1 at 3.44 Å)", "Ir1 and Ir3": "2 Al at 2.53 to 2.56 Å, 4 Ir at 2.65 to 2.71 Å and 6 Zr at 2.83 to 3.06 Å [icosahedron]", "Ir2": "6 Al (4 at 2.58 and 2 at 2.74 Å) and 6 Zr (2 at 3.03 and 4 at 3.19 Å) [icosahedron]", "Al1": "4 Ir (2 at 2.53, 1 at 2.56 and 1 at 2.58 Å), 2 Al at 2.65 Å and 6 Zr at 3.02 to 3.19 Å [icosahedron]", "Al2": "2 Ir at 2.58 and 2.74 Å, 4 Al (1 at 2.60, 2 at 2.65 and 1 at 2.76 Å) and 6 Zr (2 at 3.05 and 4 at 3.17 Å) [icosahedron]"}, "lowest_mixture_of_other_formulas": [{"formula": "Zr6Ir5Al7", "space_group": "P6_3/mcm", "share_of_atoms": 0.75, "formation_energy_eV_per_atom": -1.01, "structure_is_by_analogy": true}, {"formula": "ZrIr", "space_group": "Cmcm", "share_of_atoms": 0.146, "formation_energy_eV_per_atom": -0.972, "structure_is_from": "the Materials Project"}, {"formula": "ZrIr5Al4", "space_group": "P4/mmm", "share_of_atoms": 0.104, "formation_energy_eV_per_atom": -1.04, "structure_is_from": "Alexandria"}], "energy_above_that_mixture_meV_per_atom": 109}, "structure": {"cell": {"a": 8.22, "b": 5.362, "c": 9.195}, "sites": [["Zr", "4c", 0.1773, 0, 0], ["Zr", "4c", 0.2905, 0, 0.3359], ["Ir", "2a", 0, 0, 0.5046], ["Ir", "2b", 0.5, 0, 0.8411], ["Ir", "4d", 0, 0.2471, 0.255], ["Al", "4c", 0.2454, 0, 0.6769], ["Al", "4e", 0.5, 0.2422, 0.0838]], "relaxed_in": "r²SCAN", "before_relaxation": {"source": "a calculated one from the Materials Project", "space_group": "Amm2", "cell": {"a": 8.29, "b": 5.393, "c": 9.238}, "sites": [["Zr", "4c", 0.1775, 0, 0], ["Zr", "4c", 0.2918, 0, 0.3356], ["Ir", "2a", 0, 0, 0.504], ["Ir", "2b", 0.5, 0, 0.8397], ["Ir", "4d", 0, 0.2462, 0.2545], ["Al", "4c", 0.2453, 0, 0.6758], ["Al", "4e", 0.5, 0.242, 0.0834]]}}, "notes_on_the_results": {"notes": ["The crystal lies 125 meV per atom above another structure of this formula, one from Alexandria in space group Pnma. That structure has a formation energy of −1.024 eV per atom and 17.3 Å³ per atom, and is listed with 12 atoms in its primitive cell. On its own mesh of k-points, that structure's gap is zero in r²SCAN.", "No lower state came from starting with parallel or opposed spins."]}, "run_times": {"relaxation_and_ground_state": ["The learned potential PET-MAD, first guess at the structure, which DFT may not use (12 atoms): 12 s on 4 vCPUs (Intel Xeon).", "r²SCAN single point, 12 runs: from 8 s (12 atoms, 180 k-points, light settings) to 54 s (24 atoms, 96 k-points, spin-polarised, light settings) on 4 vCPUs, summing to 6.8 min.", "r²SCAN relaxation (12 atoms, 180 k-points, 5 steps): 37 s on 4 vCPUs (Intel Xeon 6975P-C).", "r²SCAN single point with band energies (12 atoms, 240 k-points, bands at 193 k-points): 14 s on 16 vCPUs (AMD EPYC).", "r²SCAN single point with density of states (12 atoms, 108 k-points, 864-point k-mesh for the density of states): 21 s on 4 vCPUs (AMD EPYC 9R45).", "r²SCAN+SOC single point with density of states (12 atoms, 108 k-points, 864-point k-mesh for the density of states): 11 min on 4 vCPUs (AMD EPYC 7R43).", "Together these used 79 vCPU-minutes."]}}